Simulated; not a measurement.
{"formula": "Li2GdScF8", "space_group": "I-4", "property": "effective masses", "method": {"name": "r²SCAN without spin–orbit coupling or phonons, as the bare bands' conductivity masses, averaged over each edge's carriers at 300 K", "program": "The DFT code and BoltzTraP2 26.3.1"}, "notes": ["A carrier's mass is the harmonic mean over directions.", "The distance to the next band is the least at one k-point, among the states within 0.1 eV of the edge.", "A density-of-states mass is that of one band with both spins which would hold as many carriers.", "Spin–orbit coupling on its heavy atoms can change the masses markedly.", "The moments are held in their order, which a real crystal may have lost at 300 K. Another order, even of nearly the same energy, can halve or double a heavy mass.", "Values are capped at 50 mₑ. A heavier mass is only rough, and the interpolation's noise can make it far too light.", "Coordinates of k are in the reciprocal axes of the conventional cell.", "The remaining notes are on the crystal's structure and ground state.", "The gap of a halide in r²SCAN is typically 25 to 35% too narrow, by our tests.", "r²SCAN can choose the wrong magnetic order, or give one to a crystal that really has none."], "caution": "Some of these results are doubtful; see the notes after them.", "values": {"electron_mass_mₑ": "over 50", "electron_masses_by_direction_mₑ": {"in the ab plane": "over 50", "along c": "over 50"}, "electron_density_of_states_mass_mₑ": 29, "effective_density_of_conduction_states_at_300_K_per_cm3": 4e+21, "conduction_bottom_at": "zone-boundary point k = (0.5, 0.5, 0)", "distance_to_the_next_conduction_band_of_its_spin_eV": 0.0, "distance_to_the_conduction_bottom_of_the_other_spin_eV": 0.23, "hole_mass_mₑ": 17, "hole_masses_by_direction_mₑ": {"in the ab plane": 18, "along c": 16}, "hole_density_of_states_mass_mₑ": 14, "effective_density_of_valence_states_at_300_K_per_cm3": 1.3e+21, "valence_top_at": "near k = (0.24, 0.29, 1)", "distance_to_the_next_valence_band_of_its_spin_eV": 0.04, "distance_to_the_valence_top_of_the_other_spin_eV": 0.39}, "structure": {"cell": {"a": 5.097, "c": 10.493}, "sites": [["Li", "2a", 0, 0, 0], ["Li", "2c", 0, 0.5, 0.25], ["Gd", "2b", 0, 0, 0.5], ["Sc", "2d", 0, 0.5, 0.75], ["F", "8g", 0.1528, 0.2844, 0.9146], ["F", "8g", 0.182, 0.7854, 0.3237]], "relaxed_in": "r²SCAN", "starting_structure": "a calculated one from the Alexandria database"}, "ground_state": {"method": "r²SCAN", "program": "dft", "energy_above_hull_meV_per_atom": 8, "magnetic_order": "ferromagnetic", "kind_of_order_is_decided_in_this_method": false}, "notes_on_the_results": {"notes": ["Electrons, whose edge lies at the zone-boundary point k = (0.5, 0.5, 0): 120 mₑ in the ab plane and 590 along c, with a harmonic mean of 160. Their density-of-states mass, that of one band with both spins which would hold as many carriers as all their valleys do, is 29.4 mₑ. At the edge's own wavevector, the next band of its spin lies 0.06 eV higher. Among the states within 0.1 eV of the edge, that vertical distance falls to zero. The other spin's edge lies about 0.23 eV higher.", "HSE06 puts the valence top near k = (0.24, 0.15, 1), so the holes' masses may differ from these.", "The conduction bottom may be gadolinium's empty 4f level, as it chiefly was in 13 of the 29 crystals with Gd and a gap over 4 eV whose edges we analysed. The electrons' masses then depend strongly on where that level falls, and in one repeat a second code's was nearly three times as heavy.", "The remaining notes are on the crystal's structure and ground state.", "The magnetic order is undecided, since the lowest states are too close to rank with confidence.", "The gap depends on the order: in r²SCAN and on the same k-points, another state, with opposed spins and no net moment, has a gap that is 0.06 eV wider."], "on_the_method": {"known_error": "We have no test on magnets or on bands as narrow as its electrons' and holes', whose masses depend strongly on the functional, and whose real carriers often hop as small polarons."}}, "run_times": {"this_property": ["r²SCAN single point with band energies, 4 runs (12 atoms, 288 k-points, spin-polarised): from 15 s (bands at 153 k-points) to 47 s (bands at 320 k-points) on 16 vCPUs, summing to 1.8 min.", "r²SCAN single point with band energies (12 atoms, 288 k-points, bands at 1 k-point, spin-polarised): 39 s on 4 vCPUs (Intel Xeon).", "BoltzTraP2, band interpolation and Boltzmann transport (12 atoms, 19 bands, 180 irreducible k-points): 10 s on 4 vCPUs (AMD EPYC).", "Together these used 32 vCPU-minutes."]}}